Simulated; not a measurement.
{"formula": "C12H24N2O2", "space_group": "P2_1/c", "property": "electric field gradients and quadrupole couplings", "method": {"name": "r²SCAN+rVV10", "program": "dft", "known_error": "In our tests on 74 crystals, 83 quadrupole couplings of various elements lay typically 10% from the measured ones, and within 25% four times in five, though small ones can be far off."}, "notes": ["The gradients are for atoms at rest. Vzz is the tensor's principal value of largest size. A coupling is the size of eQVzz/h, for the isotope's tabulated quadrupole moment Q (Stone, IAEA, INDC(NDS)-0833, 2021). A site's number counts its element's sites in the structure's order.", "Our tests had no ²H, and no ¹⁴N in a molecule. Where water or a CH₃, NH₃ or NH₄ group turns, a measured coupling is an average, and can be far smaller.", "The remaining notes are on the crystal's structure and ground state.", "In a crystal of molecules, the gap in r²SCAN+rVV10 was typically 35 to 45% narrower than by G₀W₀ in our tests."], "caution": "Some of these results are doubtful; see the notes after them.", "values": {"sites": {"C1": {"Vzz_1e21_V_per_m2": 2.17, "asymmetry": 0.35}, "C2": {"Vzz_1e21_V_per_m2": 2.01, "asymmetry": 0.13}, "C3": {"Vzz_1e21_V_per_m2": 2.97, "asymmetry": 0.17}, "C4": {"Vzz_1e21_V_per_m2": -0.42, "asymmetry": 0.95}, "C5": {"Vzz_1e21_V_per_m2": 0.49, "asymmetry": 0.91}, "C6": {"Vzz_1e21_V_per_m2": 0.68, "asymmetry": 0.94}, "H1": {"Vzz_1e21_V_per_m2": 3.19, "asymmetry": 0.13, "isotope": "2H", "quadrupole_coupling_size_MHz": 0.221, "highest_NQR_line_MHz": 0.173}, "H2": {"Vzz_1e21_V_per_m2": 2.61, "asymmetry": 0.05, "isotope": "2H", "quadrupole_coupling_size_MHz": 0.18, "highest_NQR_line_MHz": 0.137}, "H3": {"Vzz_1e21_V_per_m2": 2.35, "asymmetry": 0.22, "isotope": "2H", "quadrupole_coupling_size_MHz": 0.162, "highest_NQR_line_MHz": 0.131}, "H4": {"Vzz_1e21_V_per_m2": 2.65, "asymmetry": 0.05, "isotope": "2H", "quadrupole_coupling_size_MHz": 0.183, "highest_NQR_line_MHz": 0.14}, "H5": {"Vzz_1e21_V_per_m2": 2.54, "asymmetry": 0.06, "isotope": "2H", "quadrupole_coupling_size_MHz": 0.176, "highest_NQR_line_MHz": 0.134}, "H6": {"Vzz_1e21_V_per_m2": 2.54, "asymmetry": 0.06, "isotope": "2H", "quadrupole_coupling_size_MHz": 0.176, "highest_NQR_line_MHz": 0.134}, "H7": {"Vzz_1e21_V_per_m2": 2.81, "asymmetry": 0.01, "isotope": "2H", "quadrupole_coupling_size_MHz": 0.194, "highest_NQR_line_MHz": 0.146}, "H8": {"Vzz_1e21_V_per_m2": 2.74, "asymmetry": 0.01, "isotope": "2H", "quadrupole_coupling_size_MHz": 0.19, "highest_NQR_line_MHz": 0.143}, "H9": {"Vzz_1e21_V_per_m2": 2.76, "asymmetry": 0.01, "isotope": "2H", "quadrupole_coupling_size_MHz": 0.191, "highest_NQR_line_MHz": 0.144}, "H10": {"Vzz_1e21_V_per_m2": 2.8, "asymmetry": 0.01, "isotope": "2H", "quadrupole_coupling_size_MHz": 0.194, "highest_NQR_line_MHz": 0.146}, "H11": {"Vzz_1e21_V_per_m2": 2.77, "asymmetry": 0.02, "isotope": "2H", "quadrupole_coupling_size_MHz": 0.192, "highest_NQR_line_MHz": 0.145}, "H12": {"Vzz_1e21_V_per_m2": 2.82, "asymmetry": 0.01, "isotope": "2H", "quadrupole_coupling_size_MHz": 0.195, "highest_NQR_line_MHz": 0.147}, "O": {"Vzz_1e21_V_per_m2": 15.5, "asymmetry": 0.91, "isotope": "17O", "quadrupole_coupling_size_MHz": 9.57, "highest_NQR_line_MHz": 2.57}, "N": {"Vzz_1e21_V_per_m2": -8.75, "asymmetry": 0.28, "Vzz_axis": "at 63° to the line to its nearest atom, an H", "isotope": "14N", "quadrupole_coupling_size_MHz": 4.32, "highest_NQR_line_MHz": 3.54}}}, "structure": {"cell": {"a": 10.945, "b": 7.54, "c": 7.219, "beta": 100.16}, "sites": [["C", "4e", 0.0568, 0.0404, 0.4697], ["C", "4e", 0.1932, 0.0171, 0.2373], ["C", "4e", 0.2277, 0.597, 0.5798], ["C", "4e", 0.3157, 0.029, 0.374], ["C", "4e", 0.3538, 0.5227, 0.5523], ["C", "4e", 0.4119, 0.0591, 0.2444], ["H", "4e", 0.0151, 0.5565, 0.7068], ["H", "4e", 0.0381, 0.1803, 0.4313], ["H", "4e", 0.1179, 0.7214, 0.3745], ["H", "4e", 0.1342, 0.0369, 0.5885], ["H", "4e", 0.1678, 0.1505, 0.1794], ["H", "4e", 0.2392, 0.7334, 0.6349], ["H", "4e", 0.3175, 0.1328, 0.4798], ["H", "4e", 0.3327, 0.5975, 0.9485], ["H", "4e", 0.3372, 0.0773, 0.9409], ["H", "4e", 0.4123, 0.6248, 0.5056], ["H", "4e", 0.4286, 0.2011, 0.2298], ["H", "4e", 0.5014, 0.4998, 0.8028], ["O", "4e", 0.1361, 0.595, 0.416], ["N", "4e", 0.0904, 0.561, 0.8132]], "relaxed_in": "r²SCAN+rVV10", "starting_structure": "a measured one from the Crystallography Open Database"}, "ground_state": {"method": "r²SCAN+rVV10", "program": "dft", "energy_above_hull_meV_per_atom": 113, "magnetic_order": "none"}, "notes_on_the_results": {"notes": ["By Löwdin's projections, N's p orbital along the axis of Vzz holds 1.65 electrons, and the two across it 1.20 each on average. These counts move charge from anions to cations, so they compare only between sites with like neighbours, and to about 0.03 electron. In our tests such counts followed large changes of a gradient, but not always those of about 10%.", "Where the asymmetry is near 1, Vzz's sign and axis say little.", "The remaining notes are on the crystal's structure and ground state.", "Its volume ends 6% smaller than in the measured structure from which it began. The calculation leaves out thermal and zero-point expansion."]}, "run_times": {"this_property": ["r²SCAN+rVV10 single point with electric field gradients (80 atoms, 75 k-points): 15 s on 16 vCPUs (AMD EPYC).", "r²SCAN+rVV10 single point (80 atoms, 75 k-points): 34 s on 16 vCPUs (Intel Xeon).", "Together these used 13 vCPU-minutes."]}}